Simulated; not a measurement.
{"formula": "C12H10Cu3N36O2", "space_group": "P-1", "property": "effective masses", "method": {"name": "r²SCAN+rVV10 without spin–orbit coupling or phonons, as the bare bands' conductivity masses, averaged over each edge's carriers at 300 K", "program": "The DFT code and BoltzTraP2 26.3.1"}, "notes": ["A carrier's mass is the harmonic mean over directions.", "The distance to the next band is the least at one k-point, among the states within 0.1 eV of the edge.", "A density-of-states mass is that of one band with both spins which would hold as many carriers.", "The moments are held in their order, which a real crystal may have lost at 300 K. Another order, even of nearly the same energy, can halve or double a heavy mass.", "Values are capped at 50 mₑ. A heavier mass is only rough, and the interpolation's noise can make it far too light.", "Coordinates of k are in the reciprocal axes of the conventional cell.", "The remaining notes are on the crystal's structure and ground state.", "r²SCAN binds monovalent Cu in oxides too weakly against divalent Cu and the metal, by about 0.1 eV for each Cu atom in our test against measurement. So it makes Cu₂O unstable against CuO and Cu, though the real one is stable.", "Without a U, the gap in r²SCAN+rVV10 of a compound with moments on an open d shell can be several times too narrow.", "r²SCAN+rVV10 can choose the wrong magnetic order, or give one to a crystal that really has none."], "caution": "Some of these results are doubtful; see the notes after them.", "structure": {"cell": {"a": 6.278, "b": 7.895, "c": 13.385, "alpha": 73, "beta": 83.78, "gamma": 75.66}, "sites": [["Cu", "1a", 0, 0, 0], ["Cu", "2i", 0.1261, 0.1296, 0.227], ["C", "2i", 0.0314, 0.3789, 0.3633], ["C", "2i", 0.2073, 0.0749, 0.4729], ["C", "2i", 0.3289, 0.7404, 0.2641], ["C", "2i", 0.34, 0.8117, 0.4304], ["C", "2i", 0.3641, 0.8232, 0.594], ["C", "2i", 0.3841, 0.8204, 0.7716], ["O", "2i", 0.1511, 0.2463, 0.9994], ["N", "2i", 0.0303, 0.3514, 0.2695], ["N", "2i", 0.0646, 0.4498, 0.6381], ["N", "2i", 0.0735, 0.4862, 0.7921], ["N", "2i", 0.1112, 0.2546, 0.4538], ["N", "2i", 0.1278, 0.3701, 0.7373], ["N", "2i", 0.1861, 0.861, 0.8172], ["N", "2i", 0.2016, 0.853, 0.1134], ["N", "2i", 0.2141, 0.8928, 0.2033], ["N", "2i", 0.2232, 0.9213, 0.8954], ["N", "2i", 0.2374, 0.9889, 0.3969], ["N", "2i", 0.2657, 0.9991, 0.5716], ["N", "2i", 0.3023, 0.686, 0.1199], ["N", "2i", 0.3844, 0.6115, 0.2143], ["N", "2i", 0.3859, 0.7046, 0.3646], ["N", "2i", 0.4066, 0.7215, 0.5269], ["N", "2i", 0.4327, 0.7396, 0.6915], ["N", "2i", 0.4311, 0.916, 0.8986], ["N", "2i", 0.4627, 0.1477, 0.1793], ["H", "2i", 0.1034, 0.3058, 0.5167], ["H", "2i", 0.1127, 0.3492, -0.0625], ["H", "2i", 0.31, 0.2074, 0.9956], ["H", "2i", 0.468, 0.5742, 0.3987], ["H", "2i", 0.4927, 0.3991, 0.2831]], "relaxed_in": "r²SCAN+rVV10", "starting_structure": "a measured one from the Crystallography Open Database"}, "values": {"electron_mass_mₑ": 5.6, "electron_masses_by_direction_mₑ": {"along a": 1.9, "at 7° from c": "over 50", "at 2° from the normal to the ac plane": "over 50"}, "electron_mass_within_layers_mₑ": 3.8, "electron_density_of_states_mass_mₑ": 5.5, "effective_density_of_conduction_states_at_300_K_per_cm3": 3.2e+20, "conduction_bottom_at": "Γ", "distance_to_the_next_conduction_band_of_its_spin_eV": 0.01, "distance_to_the_conduction_bottom_of_the_other_spin_eV": 0.47, "hole_mass_mₑ": "over 50", "hole_masses_by_direction_mₑ": {"at 12° from b": 46, "at 12° from the normal to the bc plane": "over 50", "normal to the ab plane": "over 50"}, "hole_mass_within_layers_mₑ": "over 50", "hole_density_of_states_mass_mₑ": 10, "effective_density_of_valence_states_at_300_K_per_cm3": 8.1e+20, "valence_top_at": "zone-boundary point k = (0, 0.5, 0.5)", "distance_to_the_next_valence_band_of_its_spin_eV": 0.34, "distance_to_the_valence_top_of_the_other_spin_eV": 0.31}, "ground_state": {"method": "r²SCAN+rVV10", "program": "dft", "energy_above_hull_meV_per_atom": 225, "magnetic_order": "ferrimagnetic", "kind_of_order_is_decided_in_this_method": false}, "notes_on_the_results": {"notes": ["Electrons, whose edge lies at Γ: 1.90 mₑ along a, 230 at 7° from c and 570 at 2° from the normal to the ac plane, with a harmonic mean of 5.64. Within the layers the mass runs from 1.90 mₑ along a to 230 at 6° from c, with a harmonic mean of 3.77, or 3.66 with the heavier counted as 50. Their density-of-states mass, that of one band with both spins which would hold as many carriers as all their valleys do, is 5.51 mₑ. At the edge's own wavevector, the next band of its spin lies 0.05 eV higher. Among the states within 0.1 eV of the edge, that vertical distance falls to about 0.01 eV. The other spin's edge lies about 0.47 eV higher.", "Holes, whose edge lies at the zone-boundary point k = (0, 0.5, 0.5): 46.4 mₑ at 12° from b, 110 at 12° from the normal to the bc plane and 3700 normal to the ab plane, with a harmonic mean of 98. Within the layers the mass runs from 87 mₑ at 8° from a to 640 at 14° from c, with a harmonic mean of 150. Their density-of-states mass, that of one band with both spins which would hold as many carriers as all their valleys do, is 10.1 mₑ. At the edge's own wavevector, the next band of its spin lies 0.50 eV lower. Among the states within 0.1 eV of the edge, that vertical distance falls to about 0.34 eV. The other spin's edge lies about 0.31 eV lower.", "HSE06 puts the valence top at zone-boundary point k = (0.5, 0.5, 0), so the holes' masses may differ from these.", "The gap of these bands, 1.16 eV, is well under HSE06's, 3.15, but HSE06 can overstate the gaps of such compounds, so either may be the nearer.", "The remaining notes are on the crystal's structure and ground state.", "The magnetic order is undecided, since the lowest states are too close to rank with confidence."], "on_the_method": {"known_error": "We have no test on magnets or on bands as narrow as its electrons' and holes', whose masses depend strongly on the functional, and whose real carriers often hop as small polarons."}}, "run_times": {"this_property": ["r²SCAN+rVV10 single point with band energies, 4 runs (63 atoms, 96 k-points, spin-polarised): from 2.1 min (bands at 51 k-points) to 3.8 min (bands at 320 k-points) on 16 vCPUs (AMD EPYC), summing to 12 min.", "BoltzTraP2, band interpolation and Boltzmann transport (63 atoms, 8 bands, 197 irreducible k-points): 2 s on 4 vCPUs (AMD EPYC).", "Together these used 3.2 vCPU-hours."]}}